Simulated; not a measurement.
{"material": "amorphous SiO₂/largely crystalline HfO₂ with an oxide layer of 50% Ac and 50% Hg", "family": "dipole layers between amorphous silica and largely crystalline hafnia", "design": {"dopant": "Hg", "codopant": "Ac", "share": 50}, "added_cations_1e14_per_cm2": {"Ac": 3.63, "Hg": 3.63}, "method": "Learned potentials made this structure. NEP89 quenched the two films, and PET-MAD relaxed them, and then, with every mass set to 25 u, melted the middle of the stack at 5000 K, held it at 3200 K for 4.5 ps, cooled it to 1400 K in 9 ps and then to 100 K, and relaxed it. r²SCAN at 500 eV (PAW, Γ point, dipole correction) then relaxed it for up to 12 steps, towards 0.12 eV/Å. Atoms tagged 0 stayed where the potentials put them, and those tagged 2 moved as one body. The undoped stacks' and crystalline oxides' values were calculated beforehand in the DFT code, with the same PAW files. A threshold shift is the vacuum step of a blank, which is the same stack with a layer of HfO₂, less this stack's.", "check_against_measurements": "This method missed its check: for six elements, differences between mean shifts were 0.32 V off, where 0.25 was allowed and predicting no change gives 0.44. That supports a large change's direction, and not its size. The other quantities are unchecked. No measured shift was compared for Ac. No measured shift was compared for Hg.", "limits": "There is no silicon channel, gate metal or fixed charge, and the layer was put at the interface by hand. The potentials have no explicit long-range electrostatics. PET-MAD's energies favour large dipoles more than r²SCAN's do, so it probably exaggerates differences between layers. The slab's free faces can set its gap. The melt's height is fixed by an assumed volume for each oxide, which the added thickness mostly repeats.", "note": "This is one small glass. Its step scatters from glass to glass by 0.6 to 1.2 V, depending on the layer, so only the mean of many is a prediction. A state's shares are as the DFT code divides it among the atoms, and another division would give other shares.", "zero_of_the_shifts": "The blank only adds HfO₂ to HfO₂, which should shift nothing, yet its vacuum step lies 0.26 ± 0.05 V from that of the stack with no layer, for an unknown cause. So the zero of these shifts is unsure by about that much, and those from the blank were mostly more negative than the measured ones.", "r2SCAN": {"vacuum_step_hafnia_less_silica_eV": -1.004, "slab_gap_eV": 1.88, "highest_filled_state_shares": {"O": 0.95, "Si": 0.0, "Hf": 0.04, "Ac": 0.0, "Hg": 0.01}, "lowest_empty_state_shares": {"O": 0.53, "Si": 0.01, "Hf": 0.02, "Ac": 0.01, "Hg": 0.43}, "threshold_shift_V": -0.051, "largest_force_left_eV_per_angstrom": 1.358, "dopants": {"Ac": {"effective_coordination_number": 6.08, "oxygen_bond_angstrom": 2.545, "share_of_its_oxygens_on_Si": 0.48, "share_of_its_oxygens_on_Hf": 0.67}, "Hg": {"effective_coordination_number": 2.65, "oxygen_bond_angstrom": 2.156, "share_of_its_oxygens_on_Si": 0.44, "share_of_its_oxygens_on_Hf": 0.56}}, "Si_O_Si_bridges": 42, "oxygens_on_one_Si": 12, "O_O_bonds": 0}, "structure_from_the_learned_potentials": {"cell_angstrom": [10.5, 10.5, 30.0], "elements": "O Si O O O Si Si Si Si O O Si O O Si O O Si O O O Si O O O O O Si Si Si O O O O O Si O Si O Si O O O Si Si O O O Si Si O O Si O Si O O O O O O Si O O Si O O O O O O Si Hf O O Hf O Hf O Hf O O Hf O Hf O O O O O Hf Hf Hf O O Hf O O O Hf O Hf O Hf O O O O Hf Hf Hf Hf O Hf O O O Hf O O O O O Hf O Hf O O O O Hf O O O O Hf O O O O O Hf O O Ac O O O Ac Hg O Hg O Hg Ac O O Ac O O Hg O", "tags": "000101101000011110101101111000110100010111000001100111101000011001010111222211211122221111112221221122221111221112222112212122111112211121222211111111111111111111", "positions_angstrom": [[9.705, 2.914, 5.559], [5.353, 4.503, 6.97], [2.316, 9.972, 6.084], [7.858, 1.063, 11.153], [0.91, 6.389, 7.9], [1.724, 5.116, 15.591], [3.551, 9.875, 11.446], [0.956, 6.766, 6.3], [0.174, 6.619, 11.481], [6.154, 0.969, 8.166], [7.594, 1.298, 5.997], [10.492, 2.656, 8.71], [0.578, 3.699, 7.614], [7.809, 8.976, 10.223], [7.796, 2.408, 12.078], [2.648, 4.68, 9.487], [9.344, 2.784, 12.569], [9.18, 1.547, 6.336], [4.927, 10.294, 10.521], [6.654, 5.392, 6.591], [1.47, 2.886, 12.033], [1.015, 10.241, 16.032], [1.204, 1.643, 9.087], [2.479, 10.026, 16.884], [0.41, 7.555, 12.763], [3.492, 0.466, 12.607], [4.173, 1.184, 18.603], [7.882, 5.614, 7.596], [3.874, 9.891, 6.621], [2.011, 6.292, 9.085], [2.557, 4.041, 14.736], [6.832, 6.336, 10.496], [5.508, 2.968, 6.453], [1.45, 6.828, 10.467], [10.183, 0.298, 5.986], [0.75, 9.684, 6.549], [4.953, 0.424, 5.918], [7.98, 7.396, 9.891], [9.308, 1.839, 7.934], [4.051, 3.826, 9.624], [10.097, 10.362, 10.457], [7.437, 3.714, 11.181], [0.666, 5.363, 5.477], [6.073, 1.426, 6.6], [3.725, 6.947, 6.783], [9.153, 5.271, 6.752], [5.13, 4.514, 8.591], [5.052, 4.31, 10.87], [0.059, 3.493, 11.662], [10.303, 4.247, 6.293], [4.221, 5.457, 6.325], [10.074, 3.355, 10.093], [0.97, 0.061, 9.583], [8.632, 9.587, 12.697], [6.669, 4.718, 10.195], [3.804, 10.355, 8.185], [0.035, 5.095, 11.986], [2.442, 7.147, 5.847], [4.506, 8.368, 6.546], [0.769, 9.697, 8.183], [0.193, 8.203, 6.084], [0.442, 7.648, 14.402], [3.719, 8.345, 11.884], [7.91, 7.113, 8.247], [4.909, 0.551, 9.134], [4.52, 6.298, 18.825], [7.689, 4.542, 8.817], [4.19, 2.186, 9.515], [3.37, 6.848, 8.379], [2.238, 10.047, 10.444], [9.388, 6.972, 10.563], [8.628, 10.096, 11.187], [0.914, 6.594, 24.084], [0.906, 2.592, 22.516], [0.914, 5.117, 22.7], [4.412, 1.34, 24.096], [9.62, 8.696, 20.714], [6.227, 0.068, 18.661], [2.664, 5.444, 24.516], [0.93, 2.376, 20.349], [6.13, 6.526, 20.787], [7.857, 6.328, 18.982], [6.162, 4.003, 22.99], [6.164, 0.192, 24.523], [0.91, 1.337, 24.096], [7.91, 10.371, 22.702], [5.828, 8.681, 14.999], [2.739, 9.043, 20.845], [4.517, 9.169, 18.837], [8.388, 1.288, 15.081], [6.146, 5.1, 19.345], [4.382, 2.409, 20.344], [7.913, 6.593, 24.087], [4.409, 7.841, 22.509], [0.912, 10.372, 22.695], [6.553, 2.177, 15.371], [2.661, 2.634, 24.471], [7.907, 2.594, 22.511], [0.688, 6.165, 19.239], [2.692, 10.289, 19.163], [6.165, 7.883, 24.464], [7.912, 1.342, 24.094], [4.413, 10.368, 22.708], [2.662, 4.002, 22.994], [7.607, 3.7, 18.829], [2.678, 3.807, 20.855], [6.926, 4.032, 15.922], [4.566, 2.175, 15.095], [6.162, 9.255, 22.992], [9.661, 9.258, 22.981], [9.738, 10.289, 18.942], [2.677, 5.13, 19.143], [7.806, 9.154, 18.75], [4.413, 6.588, 24.091], [2.656, 7.886, 24.461], [9.655, 2.638, 24.472], [7.908, 7.843, 22.502], [1.052, 7.704, 20.406], [1.022, 9.015, 18.959], [9.663, 5.448, 24.514], [4.412, 5.117, 22.701], [6.082, 3.789, 20.899], [9.663, 7.889, 24.451], [4.486, 7.727, 20.332], [4.409, 2.59, 22.511], [2.661, 9.254, 22.987], [0.215, 4.482, 15.893], [10.127, 10.046, 16.875], [1.013, 1.018, 18.729], [6.26, 0.656, 16.765], [7.722, 7.847, 20.324], [9.664, 0.194, 24.512], [6.162, 5.442, 24.515], [2.462, 5.193, 17.05], [4.368, 3.799, 18.843], [8.012, 2.368, 20.299], [2.658, 0.192, 24.515], [6.16, 9.059, 20.849], [7.912, 5.121, 22.699], [0.914, 7.843, 22.498], [6.159, 2.634, 24.465], [9.66, 4.005, 22.995], [6.158, 1.309, 20.283], [9.679, 3.677, 20.73], [3.651, 2.713, 12.905], [9.754, 1.099, 20.578], [1.565, 6.584, 14.933], [6.68, 2.331, 13.264], [8.116, 9.387, 14.996], [4.183, 9.324, 15.892], [9.497, 7.438, 15.052], [9.836, 2.725, 15.147], [1.252, 3.579, 18.736], [4.912, 7.2, 13.095], [9.6, 4.828, 18.13], [1.22, 1.266, 15.526], [2.686, 1.231, 20.657], [2.931, 2.471, 16.805], [8.172, 1.119, 18.668], [2.765, 6.567, 20.601], [6.094, 5.462, 14.597], [1.001, 9.147, 14.812]]}, "structure_after_r2SCAN": {"cell_angstrom": [10.5, 10.5, 30.0], "elements": "O Si O O O Si Si Si Si O O Si O O Si O O Si O O O Si O O O O O Si Si Si O O O O O Si O Si O Si O O O Si Si O O O Si Si O O Si O Si O O O O O O Si O O Si O O O O O O Si Hf O O Hf O Hf O Hf O O Hf O Hf O O O O O Hf Hf Hf O O Hf O O O Hf O Hf O Hf O O O O Hf Hf Hf Hf O Hf O O O Hf O O O O O Hf O Hf O O O O Hf O O O O Hf O O O O O Hf O O Ac O O O Ac Hg O Hg O Hg Ac O O Ac O O Hg O", "tags": "000101101000011110101101111000110100010111000001100111101000011001010111222211211122221111112221221122221111221112222112212122111112211121222211111111111111111111", "positions_angstrom": [[9.705, 2.914, 5.559], [5.353, 4.503, 6.97], [2.316, 9.972, 6.084], [7.944, 1.101, 10.95], [0.91, 6.389, 7.9], [2.507, 5.23, 14.882], [3.609, 9.604, 11.254], [0.956, 6.766, 6.3], [0.164, 6.599, 11.429], [6.154, 0.969, 8.166], [7.594, 1.298, 5.997], [10.492, 2.656, 8.71], [0.578, 3.699, 7.614], [7.84, 8.962, 10.227], [7.956, 2.417, 11.913], [2.667, 4.694, 9.504], [9.494, 2.726, 12.432], [9.18, 1.547, 6.336], [4.976, 10.254, 10.49], [6.654, 5.392, 6.591], [1.604, 2.885, 11.912], [1.626, 10.424, 15.405], [1.204, 1.643, 9.087], [3.013, 10.28, 16.323], [0.334, 7.597, 12.675], [3.672, -0.181, 12.66], [4.93, 1.379, 17.994], [7.882, 5.614, 7.596], [3.874, 9.891, 6.621], [2.011, 6.292, 9.085], [3.571, 4.313, 14.101], [6.805, 6.361, 10.491], [5.508, 2.968, 6.453], [1.434, 6.869, 10.44], [10.183, 0.298, 5.986], [0.75, 9.684, 6.549], [4.953, 0.424, 5.918], [7.975, 7.381, 9.879], [9.308, 1.839, 7.934], [4.072, 3.844, 9.648], [10.16, 10.316, 10.476], [7.558, 3.8, 11.178], [0.666, 5.363, 5.477], [6.073, 1.426, 6.6], [3.725, 6.947, 6.783], [9.153, 5.271, 6.752], [5.13, 4.514, 8.591], [5.127, 4.276, 10.863], [0.194, 3.508, 11.584], [10.303, 4.247, 6.293], [4.221, 5.457, 6.325], [10.128, 3.442, 10.048], [0.987, 0.053, 9.562], [8.597, 9.709, 12.677], [6.688, 4.731, 10.2], [3.804, 10.355, 8.185], [0.133, 5.093, 11.991], [2.442, 7.147, 5.847], [4.506, 8.368, 6.546], [0.769, 9.697, 8.183], [0.193, 8.203, 6.084], [0.915, 7.648, 14.174], [3.946, 8.03, 11.352], [7.91, 7.113, 8.247], [4.909, 0.551, 9.134], [5.166, 6.546, 18.085], [7.689, 4.542, 8.817], [4.197, 2.173, 9.587], [3.37, 6.848, 8.379], [2.277, 10.002, 10.395], [9.358, 6.889, 10.541], [8.657, 10.116, 11.135], [1.574, 6.909, 23.383], [1.565, 2.906, 21.815], [1.573, 5.432, 21.999], [5.071, 1.655, 23.395], [10.258, 8.991, 20.017], [6.834, 0.201, 18.283], [3.323, 5.758, 23.815], [1.535, 2.743, 19.676], [6.784, 6.794, 20.044], [8.464, 6.611, 18.214], [6.821, 4.318, 22.289], [6.823, 0.506, 23.821], [1.57, 1.652, 23.395], [8.569, 10.685, 22.001], [6.15, 7.841, 14.748], [3.387, 9.319, 20.163], [5.065, 9.34, 18.134], [8.772, 1.489, 14.932], [6.814, 5.325, 18.582], [5.034, 2.686, 19.694], [8.572, 6.908, 23.386], [5.068, 8.155, 21.807], [1.571, 10.687, 21.993], [6.837, 2.157, 15.094], [3.32, 2.948, 23.769], [8.567, 2.908, 21.809], [1.382, 6.505, 18.514], [3.312, 10.568, 18.54], [6.824, 8.198, 23.763], [8.571, 1.656, 23.393], [5.072, 10.683, 22.006], [3.321, 4.316, 22.293], [8.339, 3.988, 18.099], [3.305, 4.118, 20.166], [6.776, 4.07, 15.761], [4.905, 1.813, 14.836], [6.821, 9.57, 22.291], [10.32, 9.572, 22.279], [10.354, 10.568, 18.338], [3.318, 5.422, 18.491], [8.535, 9.331, 17.993], [5.072, 6.902, 23.39], [3.315, 8.201, 23.76], [10.314, 2.952, 23.771], [8.567, 8.158, 21.8], [1.7, 8.004, 19.732], [1.628, 9.354, 18.327], [10.322, 5.763, 23.813], [5.071, 5.432, 22.0], [6.776, 4.084, 20.166], [10.322, 8.203, 23.75], [5.123, 7.937, 19.636], [5.068, 2.904, 21.81], [3.32, 9.569, 22.285], [1.14, 4.395, 15.23], [10.73, 10.385, 16.26], [1.664, 1.366, 18.042], [6.791, 0.283, 16.154], [8.394, 8.062, 19.606], [10.323, 0.508, 23.811], [6.822, 5.756, 23.814], [3.213, 5.47, 16.335], [4.961, 4.039, 18.186], [8.643, 2.705, 19.624], [3.317, 0.506, 23.814], [6.848, 9.375, 20.025], [8.571, 5.435, 21.998], [1.574, 8.157, 21.796], [6.818, 2.949, 23.764], [10.32, 4.32, 22.294], [6.798, 1.593, 19.762], [10.326, 3.98, 20.099], [3.779, 2.203, 12.684], [10.38, 1.423, 19.87], [2.199, 6.659, 14.197], [6.86, 2.243, 13.092], [8.703, 9.491, 15.052], [4.866, 9.588, 15.542], [10.266, 7.318, 15.202], [10.383, 2.706, 14.853], [1.861, 3.948, 18.061], [5.14, 7.851, 12.948], [10.298, 5.308, 17.254], [1.863, 1.367, 14.7], [3.314, 1.551, 19.96], [3.334, 2.675, 16.386], [8.65, 1.297, 18.072], [3.424, 6.847, 19.932], [5.653, 5.735, 15.108], [1.459, 9.176, 14.38]]}, "run_times": ["melt and quench of 2 cells with the learned potential PET-MAD, 64 runs (162 atoms): 2,187 to 12,971 s each on 4 vCPUs (AMD EPYC, Intel Xeon).", "r²SCAN relaxation, 117 runs (162 atoms): 395 to 4,771 s each on 16 vCPUs (AMD EPYC, Intel Xeon).", "HSE06 single point (162 atoms): 1,364 s on 16 vCPUs (AMD EPYC)."]}